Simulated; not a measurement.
{"formula": "MgV2O6", "space_group": "Pbcn", "property": "point defect", "of": {"defect": "Mg on V's site"}, "method": {"name": "HSE06 supercell at one k-point, with the atoms held where r²SCAN left them after a search in PBEsol, and corrected for its size", "program": "VASP 6.6.1, with our DFT code for the band gap and the permittivities, and pydefect 0.10.1 for the correction", "known_error": "This sort of defect wasn't checked systematically, but donors' levels deeper than 0.1 eV were 0.3 eV from measured ones on average, and anion vacancies' 0.5 eV."}, "notes": ["Charges from +1 to −3 were calculated, in a supercell of 144 atoms whose images lie 11.1 Å apart. There, at one mean-value k-point, away from Γ, VASP relaxed 16 defect structures with PBEsol, and then, with r²SCAN, the best at each charge that the defect held. A relaxation stops, often at its first step in the second functional, once it is predicted to gain under 4 meV more in the first or 8 meV in the second, and that gain is counted. One that runs out of steps may have up to 50 meV left. The size correction (after Kumagai and Oba) uses a static permittivity of 17 to 29 by axis.", "The remaining notes are on the crystal's structure and ground state.", "A real form can lie above another if it is made at high pressure or temperature. DFT can also misrank two forms, as r²SCAN puts rutile above anatase, and hcp Co above bcc.", "In our tests on thirteen oxides of pentavalent V, the gap in r²SCAN was from 13% narrower than the measured one to 30% wider, and more often wider."], "caution": "Some of these results are doubtful; see the notes after them.", "structure": {"cell": {"a": 13.548, "b": 5.57, "c": 4.8}, "sites": [["Mg", "4c", 0, 0.1825, 0.25], ["V", "8d", 0.1624, 0.3154, 0.7452], ["O", "8d", 0.0837, 0.1219, 0.6022], ["O", "8d", 0.0986, 0.401, 0.0476], ["O", "8d", 0.2464, 0.3617, 0.4021]], "relaxed_in": "r²SCAN", "starting_structure": "a calculated one from the Materials Project"}, "values": {"stable_charges": null, "transition_levels": null}, "ground_state": {"method": "r²SCAN", "program": "our DFT code", "energy_above_hull_meV_per_atom": 21, "magnetic_order": "none"}, "notes_on_the_results": {"notes": ["VASP then ran HSE06 on five of the defect's structures and on the perfect cell, with the atoms held. Those are the states that were stable in r²SCAN or might become so, and the hybrid hasn't tested any other charge. The valence-band top is the perfect cell's highest level, moved by r²SCAN's step from its k-point to the true top, and the gap of 3.6 eV is HSE06's by our DFT code.", "Its levels in HSE06 aren't settled, since not every run finished soundly.", "Counting from the valence-band top, the study from r²SCAN's energies, in the same gap, has (+1/0) at 0.14 eV; (0/−2) at 1.46 eV; (−2/−3) at 2.62 eV. Not all of that study's levels are settled.", "These further numbers aren't settled. By HSE06's own states, at 0, −1, −2 and −3, (0/−2) lies 1.65 eV above the valence-band top, and (−2/−3) lies 0.77 eV below the conduction-band bottom.", "The remaining notes are on the crystal's structure and ground state.", "The crystal lies 21 meV per atom above another structure of this formula, one built by analogy with a form of NiV₂O₆, in space group C2/c.", "Another structure of this formula, a measured one (COD 1522587) in space group C2/m, lies 8 meV per atom below the crystal."]}, "run_times": {"this_property": ["Our DFT code, r²SCAN single point (36 atoms, 24 k-points): 20 s on 4 vCPUs (AMD EPYC).", "Our DFT code, HSE06 single point with band energies (36 atoms, 24 k-points, bands at 2 k-points): 2.7 min on 16 vCPUs (AMD EPYC).", "Our DFT code, r²SCAN single point with band energies (36 atoms, 64 k-points, bands at 4 k-points): 12 s on 16 vCPUs (AMD EPYC).", "Our DFT code, r²SCAN DFPT Γ-point phonons, permittivity and Born charges with their ground state (36 atoms, 40 k-points, further k-points of its own for the field's response): 2.1 min on 16 vCPUs (AMD EPYC).", "pydefect, finite-size charge corrections, 20 runs: 3 to 4 s each on 4 vCPUs (AMD EPYC), summing to 66 s.", "Its runs, timed or not, include those on the perfect crystal, and the semilocal search for the defect's structures."]}}